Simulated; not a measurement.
{"formula": "Zr4Fe2Al5", "space_group": "P2/m", "property": "relaxed structure and formation energy", "method": {"name": "r²SCAN", "program": "dft", "known_error": "On magnetic metals in our tests, it missed measured formation enthalpies by 0.08 eV per atom and volumes by 2% on average. Its competing phases and elements may have used any of our builds. Put on one zero, their energies agreed within 0.13 meV per atom in nine of ten, but about one magnetic run in fifty ended in another state."}, "notes": ["A learned potential took the relaxation's first steps, and DFT finished it. No distortion of lower symmetry was looked for, except any that an order of spins or orbitals brings, so the crystal may be unstable against one.", "The hull is built from a list of measured and predicted phases of these elements, in the same method. Most of those were relaxed by a learned potential and then loosely by DFT, which in a few left the potential's cell as it was.", "In our tests the cohesive energies of 22 transition metals missed by 0.4 eV per atom on average, and a compound carries its elements' errors in proportion.", "The states at the Fermi level are averaged over about 0.1 eV.", "A label such as Zr1 counts that element's sites, in the structure's order.", "The formation energy is relative to ω-Zr (lower in r²SCAN than its usual form), ferromagnetic bcc Fe and fcc Al.", "Our list of phases has no other structure of this formula, so none was compared.", "r²SCAN puts the magnetic metals Cr, Fe and Co too low in energy beside many of their compounds, so one that has been made can seem unstable, most of all where that element is among its competing phases. In our tests, the formation energies of CoSb, Co₂P, Zr₂Co, HfCo₂, FeGe, FeSi and Cr₃Si lay about 0.1 to 0.2 eV per atom above measured ones, but those of Pt's alloys with Cr or Fe (CrPt₃, FePt, FePt₃ and Fe₃Pt) lay about as far below.", "r²SCAN can give a metal moments that are too large, or that the real one lacks, and can choose the wrong order."], "values": {"formation_energy_eV_per_atom": -0.319, "energy_above_hull_meV_per_atom": 168, "cohesive_energy_eV_per_atom": 4.87, "band_gap_eV": 0.0, "states_at_fermi_level_per_eV_per_atom": 0.49, "unenhanced_sommerfeld_coefficient_mJ_per_K2_per_mol_of_atoms": 1.16, "density_g_per_cm3": 5.09, "volume_Å3_per_atom": 18.12, "magnetic_order": "ferromagnetic", "kind_of_order_is_decided_in_this_method": true, "net_moment_μB_per_formula_unit": 2.89, "dimensions_of_bonding": 3, "is_polar": false, "nearest_neighbours_Å": {"Fe–Fe": 2.33, "Zr–Fe": 2.67, "Fe–Al": 2.69, "Al–Al": 2.71}, "neighbours": {"Zr1": "4 Fe (2 at 2.67 and 2 at 2.73 Å), 6 Al (2 at 2.98, 2 at 3.01 and 2 at 3.03 Å) and 6 Zr at 3.25 to 3.78 Å", "Zr2": "2 Fe at 2.69 Å, 8 Al at 2.94 to 3.04 Å and 3 Zr (2 at 3.25 and 1 at 3.53 Å)", "Fe": "1 Fe at 2.33 Å, 6 Zr (2 at 2.67, 2 at 2.69 and 2 at 2.73 Å) and 2 Al at 2.69 Å", "Al1": "6 Al (2 at 2.71, 2 at 2.73 and 2 at 3.25 Å) and 4 Zr at 2.99 Å", "Al2": "1 Fe at 2.69 Å, 4 Al (1 at 2.71, 1 at 2.86 and 2 at 3.25 Å) and 6 Zr (2 at 2.98, 2 at 3.03 and 2 at 3.04 Å)", "Al3": "1 Fe at 2.69 Å, 4 Al (1 at 2.73, 1 at 2.86 and 2 at 3.25 Å) and 6 Zr (2 at 2.94 and 4 at 3.01 Å)"}, "lowest_mixture_of_other_formulas": [{"formula": "Zr2FeAl3", "space_group": "P6_3/mmc", "share_of_atoms": 0.6, "formation_energy_eV_per_atom": -0.508, "structure_is_from": "Alexandria"}, {"formula": "Zr6Al7", "space_group": "R-3m", "share_of_atoms": 0.236, "formation_energy_eV_per_atom": -0.558, "structure_is_by_analogy": true}, {"formula": "Zr2Fe3Al", "space_group": "P6_3/mmc", "share_of_atoms": 0.164, "formation_energy_eV_per_atom": -0.31, "structure_is_from": "the Materials Project"}], "energy_above_that_mixture_meV_per_atom": 168}, "structure": {"cell": {"a": 7.028, "b": 3.25, "c": 8.761, "beta": 94.94}, "sites": [["Zr", "2m", 0.258, 0, 0.557], ["Zr", "2m", 0.3291, 0, 0.1364], ["Fe", "2n", 0.4339, 0.5, 0.3731], ["Al", "1b", 0, 0.5, 0], ["Al", "2n", 0.0525, 0.5, 0.3103], ["Al", "2n", 0.322, 0.5, 0.8467]], "relaxed_in": "r²SCAN", "before_relaxation": {"source": "a calculated one from the Open Quantum Materials Database", "space_group": "P2/m", "cell": {"a": 7.012, "b": 3.2, "c": 8.803, "beta": 94.12}, "sites": [["Zr", "2m", 0.2731, 0, 0.5542], ["Zr", "2m", 0.3323, 0, 0.1407], ["Fe", "2n", 0.4281, 0.5, 0.3589], ["Al", "1b", 0, 0.5, 0], ["Al", "2n", 0.0516, 0.5, 0.3137], ["Al", "2n", 0.3171, 0.5, 0.8454]]}}, "run_times": {"relaxation_and_ground_state": ["The learned potential PET-OMat, first guess at the structure, which DFT may not use (11 atoms): 6 s on 4 vCPUs (AMD EPYC).", "r²SCAN single point, 2 runs (11 atoms): 11 s (160 k-points, light settings) and 16 s (48 k-points, spin-polarised) on 4 vCPUs (Intel Xeon).", "r²SCAN single point, 35 runs: from 6 s (11 atoms, 160 k-points, spin-polarised, light settings) to 1.9 min (22 atoms, 224 k-points, spin-polarised) on 16 vCPUs, summing to 11 min.", "r²SCAN relaxation, 2 runs (11 atoms, 192 k-points): 24 s (11 steps) and 38 s (spin-polarised, 9 steps) on 16 vCPUs (Intel Xeon).", "r²SCAN single point with band energies (11 atoms, 448 k-points, bands at 276 k-points, spin-polarised): 17 s on 16 vCPUs (AMD EPYC).", "Together these used 3.4 vCPU-hours."]}}